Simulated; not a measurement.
{"formula": "SrMg2ReN4", "space_group": "Pmn2_1", "property": "band gap", "method": {"name": "HSE06, without phonons or spin–orbit coupling", "program": "dft", "known_error": "In our one test on a magnet of a 4d or 5d metal HSE06's gap was about 2 eV wider than the measured one, and in 44 magnetic insulators of 3d metals it missed by 0.7 eV on average."}, "notes": ["Whether the gap is direct is judged in the zone of the magnetic cell, which is twice as large as the crystal's primitive cell and folds its bands.", "Spin–orbit coupling, which is left out, may change this gap.", "An atomic sphere holds only a third to three quarters of a 4d or 5d ion's spin.", "The remaining notes are on the crystal's structure and ground state.", "The magnetic orders were compared without spin–orbit coupling, which is strong on Re, and can change which is lowest.", "r²SCAN can choose the wrong magnetic order, or give one to a crystal that really has none."], "caution": "Some of these results are doubtful; see the notes after them.", "values": {"band_gap_eV": 1.18, "gap_type": "indirect", "least_direct_gap_eV": 1.22, "band_gap_with_spin_orbit_eV": null, "sizes_of_the_largest_moments_within_atomic_spheres_μB": {"Re": 0.37}}, "structure": {"cell": {"a": 7.465, "b": 5.711, "c": 5.504}, "sites": [["Sr", "2a", 0, 0.1881, 0], ["Mg", "4b", 0.247, 0.3232, 0.4857], ["Re", "2a", 0, 0.8019, 0.4757], ["N", "2a", 0, 0.1287, 0.5248], ["N", "2a", 0, 0.7629, 0.1401], ["N", "4b", 0.1986, 0.6605, 0.6145]], "relaxed_in": "r²SCAN", "starting_structure": "a calculated one from the Alexandria database"}, "ground_state": {"method": "r²SCAN", "program": "dft", "energy_above_hull_meV_per_atom": 59, "band_gap_eV": 0.29, "band_gap_with_spin_orbit_eV": 0.25, "magnetic_order": "antiferromagnetic"}, "notes_on_the_results": {"notes": ["HSE06 can hold up moments and open a false gap in a compound of a 4d or 5d metal that is really a metal, as many ruthenates and molybdates are.", "HSE06 with spin–orbit coupling isn't set up here for magnets. The change that the coupling makes in r²SCAN would leave a gap of 1.14 eV, but what it does to this partly filled shell there needn't hold in HSE06.", "The remaining notes are on the crystal's structure and ground state.", "Calculated moments can open a gap as narrow as this crystal's in one that is really a metal, as r²SCAN's do in TaSe₂, though a real gap may also be wider."]}, "run_times": {"this_property": ["HSE06 single point with band energies, 3 runs (32 atoms, 16 k-points, spin-polarised): from 95 s (bands at 5 k-points) to 5.2 min (bands at 11 k-points) on 16 vCPUs (Intel Xeon), summing to 10 min."]}}